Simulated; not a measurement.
{"formula": "InCrBr3", "space_group": "P2_1/c", "property": "magnetic ground state among collinear orders", "method": {"name": "r²SCAN+U+rVV10 (U = 1 eV on Cr)", "program": "dft", "known_error": "On oxides and halides with a U in our tests, it told rightly whether a magnet has a net moment or is an antiferromagnet in 158 of 184, missed measured ordered moments by 0.3 μB on average, and gave an order to 10 of 11 that really have none. Its competing phases and elements may have used one too. Put on one zero, their energies agreed within 0.13 meV per atom in nine of ten, but about one magnetic run in fifty ended in another state."}, "notes": ["The moments are spins alone, and a site's is that within a sphere whose radius is about 0.4 of its atom's shortest bond.", "A label such as Br1 counts that element's sites, in the structure's order.", "In our tests on five chlorides and bromides, the gap in r²SCAN with a U was up to 1.5 eV too narrow."], "caution": "Some of these results are doubtful; see the notes after them.", "values": {"magnetic_order": "antiferromagnetic", "kind_of_order_is_decided_in_this_method": true, "net_moment_μB_per_formula_unit": 0.0, "site_moments_μB": {"Cr": [3.55, -3.55], "Br1": [0.05, -0.05], "Br3": [0.03, -0.03]}, "list_of_orders": [{"order": "the ground state's order (spins opposed in none of the Cr–Cr pairs at 3.76 Å, all at 4.09 Å, all at 6.73 Å and all at 7.52 Å)", "energy_meV_per_magnetic_atom": -0.6}, {"order": "spins opposed in none of the Cr–Cr pairs at 3.76 Å, all at 4.09 Å, half at 6.73 Å and half at 7.52 Å", "energy_meV_per_magnetic_atom": -0.4}, {"order": "spins opposed in all of the Cr–Cr pairs at 3.76 Å, all at 4.09 Å, all at 6.73 Å and all at 7.52 Å", "energy_meV_per_magnetic_atom": -0.4}, {"order": "spins opposed in all of the Cr–Cr pairs at 3.76 Å, all at 4.09 Å, all at 6.73 Å and none at 7.52 Å", "energy_meV_per_magnetic_atom": -0.3}, {"order": "parallel spins", "energy_meV_per_magnetic_atom": 0}]}, "structure": {"cell": {"a": 4.093, "b": 14.854, "c": 9.329, "beta": 94.19}, "sites": [["In", "4e", 0.2374, 0.169, 0.4625], ["Cr", "4e", 0.2395, 0.5512, 0.6588], ["Br", "4e", 0.208, 0.1027, 0.0321], ["Br", "4e", 0.2578, 0.7051, 0.7744], ["Br", "4e", 0.2925, 0.5064, 0.1702]], "relaxed_in": "r²SCAN+U+rVV10 (U = 1 eV on Cr)", "starting_structure": "a calculated one from the Materials Project"}, "ground_state": {"method": "r²SCAN+U+rVV10", "program": "dft", "energy_above_hull_meV_per_atom": 3}, "notes_on_the_results": {"notes": ["By their coarse meshes of k-points, the list's energies can be several meV off.", "Spins are parallel out to 3.75 Å, and opposed in all of the Cr–Cr pairs at 4.07 Å and in all at 4.09 Å. The spins form alternating (1 0 −2) layers, 3.2 Å apart.", "This is the lowest state found from 14 collinear starts. The list's distances and energies, per Cr, are from rougher runs with fewer k-points, on the structure relaxed from parallel spins. With the two compared states relaxed and with the full k-points, this state lies 1.0 meV per Cr below parallel spins. The list leaves out further states, from −0.2 up.", "The electrons with a U may settle in several states, and this is the lowest that a search found in this cell."]}}